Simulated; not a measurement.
{"formula": "Zr3Ni6Si5", "space_group": "Pmmn", "property": "plasma frequency and Fermi velocity", "method": {"name": "r²SCAN", "program": "The DFT code and BoltzTraP2 26.3.1", "known_error": "In our tests on 28 metals, its plasma frequencies missed the measured ones by 13% in the median and were mostly too high, most of all in the magnets Fe and FeSn, at 1.7 and 2.6 times the measured."}, "notes": ["BoltzTraP2 interpolated the bands from 268 irreducible k-points. The sums over the Fermi surface are at 300 K, without spin–orbit coupling. The plasma frequency is Drude's, unscreened. All electrons are taken to have one mean free path λ, which isn't calculated. Correlations that make electrons heavier are left out."], "values": {"plasma_frequency_eV": 2.24, "rms_fermi_velocity_1e5_m_per_s": 2.34, "resistivity_times_mean_free_path_1e-16_ohm_m2": 25.3, "lowest_plasma_frequency_eV": 1.49, "highest_plasma_frequency_eV": 3.07, "resistivity_times_mean_free_path_along_best_axis_1e-16_ohm_m2": 14.4, "resistivity_times_mean_free_path_along_worst_axis_1e-16_ohm_m2": 56.3}, "structure": {"origin_choice": 2, "cell": {"a": 3.8, "b": 11.561, "c": 8.574}, "sites": [["Zr", "2a", 0.25, 0.25, 0.2492], ["Zr", "4e", 0.25, 0.5715, 0.2594], ["Ni", "2b", 0.25, 0.75, 0.0358], ["Ni", "2b", 0.25, 0.75, 0.4878], ["Ni", "4e", 0.25, 0.0908, 0.5048], ["Ni", "4e", 0.25, 0.5605, 0.9144], ["Si", "2a", 0.25, 0.25, 0.6789], ["Si", "4e", 0.25, 0.1339, 0.965], ["Si", "4e", 0.25, 0.5867, 0.6443]], "relaxed_in": "r²SCAN", "starting_structure": "a calculated one from the Alexandria database"}, "ground_state": {"method": "r²SCAN", "program": "dft", "energy_above_hull_meV_per_atom": 25, "magnetic_order": "none"}, "notes_on_the_results": {"notes": ["The plasma frequency is 3.07 eV along a, 1.84 along b and 1.49 along c, with a root mean square of 2.24. On their own k-mesh, these sums have 0.47 states per eV and atom at the Fermi level.", "The resistivity times λ is 14.4 × 10⁻¹⁶ Ω m² along a, 32.1 along b and 56.3 along c, with a harmonic mean of 25.3."]}, "run_times": {"this_property": ["r²SCAN single point with band energies, 5 runs (28 atoms, 120 k-points): from 22 s (bands at 46 k-points) to 59 s (bands at 320 k-points) on 16 vCPUs, summing to 3.4 min.", "BoltzTraP2, band interpolation and Boltzmann transport, 3 runs (28 atoms): from 3 s (13 bands, 46 irreducible k-points) to 3 s (14 bands, 268 irreducible k-points) on 4 vCPUs (Intel Xeon), summing to 9 s.", "Together these used 55 vCPU-minutes."]}}